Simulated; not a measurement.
{"formula": "Ba2EuRuO6", "space_group": "C2/m", "property": "altermagnetism and spin splitting", "method": {"name": "r²SCAN", "program": "dft", "known_error": "Its classing of a given order agreed with a second analysis for all 137 antiferromagnets in our tests, so it is as sure as the calculated order and structure."}, "notes": ["These values belong to the calculated collinear order, which may well not be the real one, and another order would have others.", "The remaining notes are on the crystal's structure and ground state.", "r²SCAN puts Eu's filled 4f levels too high, which narrows the gap of a compound of divalent Eu or closes it, and its volume can be 5% too small. It also binds trivalent Eu too weakly, by about 0.6 eV for each Eu atom beyond its usual error, in our test against measurement.", "Beside the open 4f shell of trivalent Ce, Eu or Yb, the gap in r²SCAN usually opens at the 4f levels, and was 4 to 8 times too narrow in our tests on five oxides.", "r²SCAN can choose the wrong magnetic order, or give one to a crystal that really has none."], "caution": "The crystal's structure or ground state is in some doubt; see the notes after the results.", "structure": {"cell": {"a": 10.295, "b": 5.958, "c": 5.952, "beta": 125.12}, "sites": [["Ba", "4i", 0.25, 0, 0.7492], ["Eu", "2a", 0, 0, 0], ["Ru", "2d", 0, 0.5, 0.5], ["O", "4i", 0.2685, 0, 0.2469], ["O", "8j", 0.0113, 0.2684, 0.2795]], "relaxed_in": "r²SCAN", "starting_structure": "a guess, made by putting other elements into another crystal's structure, and relaxing or resizing it with learned potentials"}, "values": {"is_altermagnet": false, "largest_spin_moment_within_a_sphere_μB": 5.91}, "ground_state": {"method": "r²SCAN", "program": "dft", "energy_above_hull_meV_per_atom": 0, "magnetic_order": "antiferromagnetic"}, "notes_on_the_results": {"notes": ["In the calculated order, Ru spins are opposed in 2/3 of the Ru–Ru pairs at 5.95 Å and in none at 8.42 Å. In the calculated order, Eu spins are opposed in 2/3 of the Eu–Eu pairs at 5.95 Å and in none at 8.42 Å. The real crystal's pattern can be another.", "It isn't an altermagnet, since a translation takes one spin's atoms to the other's, which makes the two spins' bands the same at every k-point. None of the orders that were searched is one.", "The remaining notes are on the crystal's structure and ground state.", "Its Eu has a moment of about 6 μB, which marks it as trivalent, or nearly so. The real trivalent ion has no moment in its ground state, since its orbital moment, which is left out here, cancels its spin. r²SCAN also puts its one empty majority-spin 4f level at or just above the Fermi level, which closes any real gap or makes it far too narrow.", "The ground state leaves out spin–orbit coupling, which is strong on Ru, and can change or remove the moments, and with them the order and any gap."]}}